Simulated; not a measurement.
{"formula": "Ge3H", "space_group": "R-3m", "property": "relaxed structure and formation energy", "method": {"name": "r²SCAN+rVV10", "program": "dft", "known_error": "On layered crystals in our tests, it missed measured formation enthalpies by 0.08 eV per atom and volumes by 1.9% on average. Its competing phases and elements may have used any of our builds. Put on one zero, their energies agreed within 0.13 meV per atom in nine of ten, but about one magnetic run in fifty ended in another state."}, "notes": ["A learned potential took the relaxation's first steps, and DFT finished it. No distortion of lower symmetry was looked for, except any that an order of spins or orbitals brings, so the crystal may be unstable against one.", "The hull is built from a list of measured and predicted phases of these elements, in the same method. Most of those were relaxed by a learned potential and then loosely by DFT, which in a few left the potential's cell as it was.", "The formation energy leaves out zero-point energy, which matters with so much hydrogen.", "A label such as Ge1 counts that element's sites, in the structure's order.", "The formation energy is relative to diamond Ge and H₂ molecules.", "Our list of phases has no other structure of this formula, so none was compared."], "caution": "Some of these results are doubtful; see the notes after them.", "structure": {"cell": {"a": 3.994, "c": 33.735}, "sites": [["Ge", "6c", 0, 0, 0.0816], ["Ge", "6c", 0, 0, 0.1544], ["Ge", "6c", 0, 0, 0.2748], ["H", "6c", 0, 0, 0.3203]], "relaxed_in": "r²SCAN+rVV10", "before_relaxation": {"source": "a calculated one from the Alexandria database", "space_group": "R-3m", "cell": {"a": 4.051, "c": 36.071}, "sites": [["Ge", "6c", 0, 0, 0.086], ["Ge", "6c", 0, 0, 0.1551], ["Ge", "6c", 0, 0, 0.2693], ["H", "6c", 0, 0, 0.3123]]}}, "values": {"formation_energy_eV_per_atom": 0.072, "energy_above_hull_meV_per_atom": 73, "cohesive_energy_eV_per_atom": 3.56, "band_gap_eV": 0.47, "gap_is_direct": true, "least_direct_gap_eV": 0.47, "density_g_per_cm3": 4.68, "volume_Å3_per_atom": 19.41, "magnetic_order": "none", "dimensions_of_bonding": 2, "is_polar": false, "nearest_neighbours_Å": {"Ge–H": 1.54, "Ge–Ge": 2.43}, "neighbours": {"Ge1": "4 Ge (3 at 2.43 and 1 at 2.46 Å) [tetrahedron]", "Ge2": "4 Ge (3 at 2.45 and 1 at 2.46 Å) [tetrahedron]", "Ge3": "1 H at 1.54 Å and 3 Ge at 2.43 Å", "H": "1 Ge at 1.54 Å"}, "lowest_mixture_of_other_formulas": [{"formula": "Ge", "share_of_atoms": 0.75}, {"formula": "H2", "space_group": "I4/mmm", "share_of_atoms": 0.25, "formation_energy_eV_per_atom": -0.004, "structure_is_from": "the Materials Project"}], "energy_above_that_mixture_meV_per_atom": 73}, "notes_on_the_results": {"notes": ["With a gap as narrow as this crystal's, r²SCAN+rVV10 can put the wrong valley lowest, as it does in Ge.", "The strongest bonds, judged by their lengths, form layers, and the shortest contact between those is H–H at 2.47 Å.", "No moments survive from a start with parallel spins.", "The band gap is direct, at the zone-boundary point k = (0, 0, 1.5). Here k is in the reciprocal axes of the conventional cell.", "In r²SCAN+rVV10, a gap as narrow as this crystal's is often half the real one, or less."]}, "run_times": {"relaxation_and_ground_state": ["The learned potential PET-MAD, first guess at the structure, which DFT may not use (8 atoms): 16 s on 4 vCPUs (AMD EPYC).", "r²SCAN+rVV10 single point (8 atoms, 100 k-points, spin-polarised): 7 s on 4 vCPUs (Intel Xeon).", "r²SCAN+rVV10 relaxation (8 atoms, 98 k-points, 9 steps): 27 s on 4 vCPUs (Intel Xeon).", "r²SCAN+rVV10 relaxation (8 atoms, 338 k-points, 7 steps): 13 s on 16 vCPUs (Intel Xeon).", "r²SCAN+rVV10 single point with band energies, 2 runs (8 atoms, 169 k-points): 9 s (bands at 3 k-points) and 19 s (bands at 88 k-points) on 4 vCPUs (Intel Xeon).", "Together these used 8.7 vCPU-minutes."]}}